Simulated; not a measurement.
{"material": "amorphous SiO₂/largely crystalline HfO₂ with an oxide layer of 50% V and 50% Y", "family": "dipole layers between amorphous silica and largely crystalline hafnia", "design": {"dopant": "V", "codopant": "Y", "share": 50}, "added_cations_1e14_per_cm2": {"V": 3.63, "Y": 3.63}, "method": "Learned potentials made this structure. NEP89 quenched the two films, and PET-MAD relaxed them, and then, with every mass set to 25 u, melted the middle of the stack at 5000 K, held it at 3200 K for 4.5 ps, cooled it to 1400 K in 9 ps and then to 100 K, and relaxed it. r²SCAN at 500 eV (PAW, Γ point, dipole correction) then relaxed it for up to 12 steps, towards 0.12 eV/Å. Atoms tagged 0 stayed where the potentials put them, and those tagged 2 moved as one body. The undoped stacks' and crystalline oxides' values were calculated beforehand in the DFT code, with the same PAW files. A threshold shift is the vacuum step of a blank, which is the same stack with a layer of HfO₂, less this stack's.", "check_against_measurements": "This method missed its check: for six elements, differences between mean shifts were 0.32 V off, where 0.25 was allowed and predicting no change gives 0.44. That supports a large change's direction, and not its size. The other quantities are unchecked. No measured shift was compared for V. Measured with Y alone, in other stacks: −0.14 V for 0.1 nm of its oxide, and −0.22 V for 0.7 nm (Zheng et al., IEEE Transactions on Electron Devices, 2022).", "limits": "There is no silicon channel, gate metal or fixed charge, and the layer was put at the interface by hand. The potentials have no explicit long-range electrostatics. PET-MAD's energies favour large dipoles more than r²SCAN's do, so it probably exaggerates differences between layers. The slab's free faces can set its gap. The melt's height is fixed by an assumed volume for each oxide, which the added thickness mostly repeats.", "note": "This is one small glass. Its step scatters from glass to glass by 0.6 to 1.2 V, depending on the layer, so only the mean of many is a prediction. A state's shares are as the DFT code divides it among the atoms, and another division would give other shares.", "zero_of_the_shifts": "The blank only adds HfO₂ to HfO₂, which should shift nothing, yet its vacuum step lies 0.26 ± 0.05 V from that of the stack with no layer, for an unknown cause. So the zero of these shifts is unsure by about that much, and those from the blank were mostly more negative than the measured ones. This layer's mean shift is negative from the blank and positive from the stack with no layer, so the calculation doesn't show which way it moves a threshold.", "threshold_shift_of_all_cells_V": {"mean": -0.261, "standard_error": 0.068, "cells": 127, "mean_from_the_stack_with_no_layer": 0.007}, "r2SCAN": {"vacuum_step_hafnia_less_silica_eV": -2.325, "slab_gap_eV": 2.32, "highest_filled_state_shares": {"O": 0.94, "Si": 0.0, "Hf": 0.05, "Y": 0.01, "V": 0.0}, "lowest_empty_state_shares": {"O": 0.25, "Si": 0.02, "Hf": 0.0, "Y": 0.0, "V": 0.73}, "threshold_shift_V": 1.577, "largest_force_left_eV_per_angstrom": 0.094, "dopants": {"V": {"effective_coordination_number": 3.85, "oxygen_bond_angstrom": 1.726, "share_of_its_oxygens_on_Si": 0.33, "share_of_its_oxygens_on_Hf": 0.33}, "Y": {"effective_coordination_number": 5.11, "oxygen_bond_angstrom": 2.263, "share_of_its_oxygens_on_Si": 0.42, "share_of_its_oxygens_on_Hf": 0.63}}, "Si_O_Si_bridges": 41, "oxygens_on_one_Si": 15, "O_O_bonds": 0}, "structure_from_the_learned_potentials": {"cell_angstrom": [10.5, 10.5, 29.0], "elements": "O Si Si O Si Si O O O O O O O O Si Si O Si O O Si O Si O O O O O O O O O Si Si Si Si O Si O O O O O O O O O Si Si Si O O Si O Si Si Si O O Si O Si O O O O O O O O Si O O O O Hf O Hf Hf O O Hf O O Hf O O O O O O O O O Hf O O O O Hf Hf O Hf Hf Hf O O Hf O Hf O O Hf Hf Hf O Hf O Hf Hf O Hf O O O O O O O O O O O O Hf O O Hf O O Hf Hf O O O Y Y O O O V O O V O O O O Y O V V O O O O Y O", "tags": "001111010100100111101010100001111000001110011111100001000101111000001001212112212111211222221112121212211222212222211212111111122121111222211212111111111111111111111111", "positions_angstrom": [[3.792, 8.636, 7.391], [7.759, 6.128, 5.658], [9.836, 1.075, 9.145], [6.305, 8.312, 12.183], [0.254, 8.633, 8.753], [2.371, 9.507, 10.83], [2.529, 9.743, 5.462], [4.095, 5.062, 9.559], [0.84, 8.974, 7.265], [9.805, 7.306, 8.767], [9.82, 1.981, 7.793], [0.315, 0.647, 5.773], [1.458, 8.532, 9.864], [5.934, 2.507, 5.367], [5.158, 8.145, 8.132], [7.145, 8.059, 13.591], [6.41, 1.548, 15.029], [3.143, 1.274, 8.796], [7.783, 3.749, 14.066], [5.305, 6.587, 7.75], [1.365, 0.696, 13.139], [7.894, 6.068, 7.269], [4.663, 5.109, 11.08], [7.062, 10.428, 5.322], [6.574, 3.108, 9.348], [6.581, 5.103, 5.21], [7.075, 1.338, 7.52], [5.059, 8.904, 5.084], [7.426, 7.683, 5.249], [5.231, 8.297, 9.726], [3.634, 8.922, 11.664], [6.121, 0.775, 10.196], [7.437, 4.145, 10.273], [0.003, 4.905, 5.797], [1.467, 10.311, 6.546], [2.9, 5.617, 5.591], [6.392, 8.9, 7.39], [5.436, 4.038, 5.675], [3.858, 4.062, 11.976], [4.418, 6.577, 11.661], [9.869, 9.968, 9.015], [0.161, 3.307, 5.644], [8.515, 2.015, 5.471], [6.302, 5.027, 10.998], [1.378, 10.05, 11.973], [1.052, 1.84, 16.879], [2.698, 2.665, 9.54], [0.067, 1.864, 18.132], [6.097, 1.635, 8.78], [7.073, 1.446, 5.901], [10.377, 5.223, 7.396], [4.625, 1.343, 8.099], [3.629, 8.592, 5.755], [8.565, 5.017, 9.495], [6.535, 8.962, 5.75], [9.963, 1.967, 6.173], [4.356, 5.309, 8.015], [0.757, 3.935, 11.296], [9.2, 5.596, 5.076], [1.528, 2.672, 10.705], [3.078, 0.11, 9.892], [4.959, 8.055, 11.324], [0.51, 1.563, 10.103], [1.372, 5.433, 5.123], [4.016, 4.548, 5.004], [2.956, 5.472, 7.216], [5.168, 4.098, 7.29], [2.117, 0.875, 7.62], [2.148, 1.931, 12.073], [3.246, 7.139, 5.183], [9.157, 5.873, 8.248], [7.462, 6.519, 13.953], [4.309, 7.502, 23.996], [4.329, 9.414, 20.183], [0.811, 10.317, 23.951], [6.254, 0.067, 19.823], [2.866, 6.921, 18.765], [0.811, 3.697, 22.461], [4.311, 8.948, 22.474], [4.884, 3.633, 14.53], [6.063, 5.112, 21.98], [2.398, 5.24, 19.884], [9.934, 4.893, 15.062], [2.762, 3.988, 18.179], [4.31, 3.696, 22.464], [7.958, 6.857, 16.818], [1.17, 8.268, 16.583], [6.063, 10.362, 21.99], [0.81, 5.062, 23.936], [7.808, 10.316, 23.951], [7.813, 5.063, 23.936], [2.561, 5.111, 21.98], [7.887, 1.16, 20.17], [0.906, 3.919, 20.379], [2.428, 0.18, 19.976], [7.808, 2.258, 23.992], [0.277, 5.801, 17.955], [7.808, 7.503, 23.995], [9.5, 8.687, 18.558], [6.06, 6.358, 23.566], [8.094, 5.354, 15.508], [4.309, 2.256, 23.994], [0.811, 8.95, 22.477], [3.212, 3.015, 13.542], [7.704, 2.634, 18.382], [2.561, 2.582, 22.179], [9.561, 7.836, 22.185], [7.81, 8.95, 22.475], [9.559, 10.362, 21.995], [6.139, 5.122, 19.851], [6.06, 7.835, 22.183], [2.56, 10.363, 21.992], [9.56, 6.357, 23.566], [9.559, 1.115, 23.575], [2.56, 6.358, 23.566], [0.801, 9.302, 20.375], [9.833, 5.096, 19.72], [0.81, 2.259, 23.991], [9.458, 10.298, 19.85], [6.06, 1.111, 23.573], [9.924, 3.358, 18.32], [7.668, 7.706, 18.507], [1.725, 3.852, 14.4], [5.645, 6.795, 18.869], [3.99, 1.999, 16.916], [6.333, 1.18, 18.122], [7.806, 3.826, 20.134], [9.56, 2.583, 22.181], [4.314, 10.314, 23.948], [9.201, 0.976, 18.039], [4.312, 5.062, 23.937], [6.238, 9.183, 18.232], [3.858, 1.606, 19.568], [7.737, 3.912, 16.888], [4.239, 8.352, 18.362], [9.561, 5.111, 21.979], [6.059, 2.583, 22.18], [7.809, 3.698, 22.462], [2.561, 7.837, 22.184], [4.264, 4.444, 20.392], [0.893, 7.788, 18.416], [2.56, 1.113, 23.574], [7.715, 9.136, 20.328], [0.81, 7.503, 23.995], [8.625, 0.144, 15.284], [0.957, 4.21, 16.47], [6.095, 10.271, 16.197], [6.02, 2.236, 12.427], [2.4, 9.566, 18.388], [6.393, 8.821, 14.763], [4.113, 2.826, 18.288], [8.071, 6.235, 19.761], [8.21, 3.266, 11.427], [7.377, 1.505, 11.307], [0.732, 6.483, 20.25], [4.145, 9.275, 16.59], [5.712, 3.657, 18.472], [0.577, 10.05, 14.317], [2.096, 10.14, 16.104], [2.606, 1.02, 14.217], [9.353, 10.33, 13.902], [6.32, 2.839, 14.019], [0.704, 1.221, 19.509], [8.07, 0.61, 12.491], [8.48, 1.3, 9.957], [8.66, 8.808, 13.388], [10.007, 3.676, 13.072], [10.384, 1.512, 13.223]]}, "structure_after_r2SCAN": {"cell_angstrom": [10.5, 10.5, 29.0], "elements": "O Si Si O Si Si O O O O O O O O Si Si O Si O O Si O Si O O O O O O O O O Si Si Si Si O Si O O O O O O O O O Si Si Si O O Si O Si Si Si O O Si O Si O O O O O O O O Si O O O O Hf O Hf Hf O O Hf O O Hf O O O O O O O O O Hf O O O O Hf Hf O Hf Hf Hf O O Hf O Hf O O Hf Hf Hf O Hf O Hf Hf O Hf O O O O O O O O O O O O Hf O O Hf O O Hf Hf O O O Y Y O O O V O O V O O O O Y O V V O O O O Y O", "tags": "001111010100100111101010100001111000001110011111100001000101111000001001212112212111211222221112121212211222212222211212111111122121111222211212111111111111111111111111", "positions_angstrom": [[3.792, 8.636, 7.391], [7.759, 6.128, 5.658], [9.831, 1.07, 9.134], [6.24, 8.436, 12.133], [0.244, 8.629, 8.741], [2.336, 9.53, 10.798], [2.529, 9.743, 5.462], [4.078, 5.093, 9.554], [0.84, 8.974, 7.265], [9.797, 7.305, 8.771], [9.82, 1.981, 7.793], [0.315, 0.647, 5.773], [1.453, 8.532, 9.842], [5.934, 2.507, 5.367], [5.158, 8.145, 8.132], [7.102, 8.137, 13.501], [6.414, 1.645, 14.894], [3.142, 1.278, 8.783], [7.749, 3.846, 13.914], [5.305, 6.587, 7.75], [1.29, 0.777, 13.038], [7.894, 6.068, 7.269], [4.649, 5.142, 11.063], [7.062, 10.428, 5.322], [6.563, 3.078, 9.375], [6.581, 5.103, 5.21], [7.075, 1.338, 7.52], [5.059, 8.904, 5.084], [7.426, 7.683, 5.249], [5.179, 8.314, 9.718], [3.56, 8.921, 11.666], [6.11, 0.75, 10.168], [7.42, 4.158, 10.256], [0.003, 4.905, 5.797], [1.467, 10.311, 6.546], [2.9, 5.617, 5.591], [6.392, 8.9, 7.39], [5.436, 4.038, 5.675], [3.822, 4.087, 11.921], [4.425, 6.6, 11.678], [9.864, 9.965, 9.006], [0.161, 3.307, 5.644], [8.515, 2.015, 5.471], [6.285, 5.041, 10.973], [1.318, 10.114, 11.894], [0.906, 2.007, 16.678], [2.703, 2.688, 9.485], [-0.086, 2.018, 17.922], [6.087, 1.623, 8.764], [7.073, 1.446, 5.901], [10.377, 5.223, 7.396], [4.625, 1.343, 8.099], [3.629, 8.592, 5.755], [8.552, 5.016, 9.484], [6.535, 8.962, 5.75], [9.963, 1.967, 6.173], [4.356, 5.309, 8.015], [0.734, 4.002, 11.154], [9.2, 5.596, 5.076], [1.511, 2.722, 10.619], [3.087, 0.126, 9.89], [4.9, 8.092, 11.308], [0.515, 1.577, 10.063], [1.372, 5.433, 5.123], [4.016, 4.548, 5.004], [2.956, 5.472, 7.216], [5.168, 4.098, 7.29], [2.117, 0.875, 7.62], [2.1, 1.999, 12.004], [3.246, 7.139, 5.183], [9.157, 5.873, 8.248], [7.377, 6.577, 13.786], [4.177, 7.692, 23.789], [4.2, 9.588, 19.986], [0.679, 10.506, 23.744], [6.129, 0.206, 19.626], [2.747, 7.074, 18.594], [0.679, 3.886, 22.254], [4.179, 9.138, 22.267], [4.857, 3.732, 14.436], [5.931, 5.301, 21.772], [2.265, 5.39, 19.675], [9.886, 5.022, 14.897], [2.663, 4.16, 17.963], [4.178, 3.886, 22.256], [7.886, 6.934, 16.658], [1.062, 8.34, 16.398], [5.931, 10.551, 21.782], [0.678, 5.252, 23.729], [7.676, 10.506, 23.743], [7.681, 5.253, 23.729], [2.429, 5.3, 21.773], [7.757, 1.31, 19.965], [0.78, 4.077, 20.174], [2.292, 0.34, 19.767], [7.676, 2.448, 23.785], [0.204, 5.918, 17.787], [7.676, 7.693, 23.787], [9.38, 8.838, 18.356], [5.928, 6.548, 23.359], [8.039, 5.451, 15.332], [4.177, 2.446, 23.787], [0.679, 9.14, 22.269], [3.183, 3.05, 13.479], [7.56, 2.774, 18.196], [2.429, 2.772, 21.972], [9.429, 8.025, 21.977], [7.678, 9.139, 22.268], [9.427, 10.552, 21.787], [6.008, 5.285, 19.646], [5.928, 8.025, 21.976], [2.428, 10.552, 21.784], [9.428, 6.547, 23.359], [9.427, 1.305, 23.368], [2.428, 6.548, 23.359], [0.671, 9.469, 20.176], [9.699, 5.249, 19.519], [0.678, 2.448, 23.784], [9.332, 10.45, 19.637], [5.928, 1.301, 23.366], [9.767, 3.498, 18.153], [7.557, 7.848, 18.293], [1.698, 3.937, 14.27], [5.524, 6.948, 18.66], [3.865, 2.169, 16.686], [6.154, 1.338, 17.949], [7.656, 3.983, 19.944], [9.428, 2.773, 21.973], [4.182, 10.504, 23.741], [9.061, 1.114, 17.829], [4.18, 5.252, 23.729], [6.12, 9.328, 18.037], [3.679, 1.786, 19.344], [7.622, 4.007, 16.68], [4.12, 8.49, 18.175], [9.429, 5.3, 21.771], [5.927, 2.773, 21.973], [7.677, 3.887, 22.254], [2.429, 8.026, 21.977], [4.134, 4.597, 20.187], [0.77, 7.924, 18.235], [2.428, 1.303, 23.367], [7.596, 9.291, 20.128], [0.678, 7.692, 23.788], [8.55, 0.155, 15.198], [0.903, 4.348, 16.287], [5.954, 10.396, 16.02], [5.961, 2.319, 12.32], [2.277, 9.701, 18.199], [6.383, 8.868, 14.714], [3.996, 2.984, 18.068], [7.941, 6.388, 19.555], [8.211, 3.277, 11.385], [7.337, 1.533, 11.255], [0.594, 6.641, 20.06], [4.025, 9.378, 16.4], [5.583, 3.828, 18.258], [0.493, 10.131, 14.198], [1.977, 10.219, 15.941], [2.539, 1.074, 14.124], [9.264, 10.39, 13.8], [6.286, 2.947, 13.895], [0.572, 1.366, 19.284], [7.975, 0.66, 12.494], [8.48, 1.28, 9.962], [8.621, 8.849, 13.284], [9.994, 3.781, 12.925], [10.318, 1.597, 13.126]]}, "run_times": ["melt and quench of 2 cells with the learned potential PET-MAD, 64 runs (168 atoms): 2,280 to 5,525 s each on 4 vCPUs (AMD EPYC, Intel Xeon).", "r²SCAN relaxation, 128 runs (168 atoms): 89 to 735 s each on 16 vCPUs (AMD EPYC, Intel Xeon).", "HSE06 single point, 4 runs (168 atoms): 454 to 712 s each on 16 vCPUs (AMD EPYC)."]}